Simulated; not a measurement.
{"property": "binding energies and charge levels of a defect pair", "host": "SiGe, ordered as zinc blende (the real alloy is random)", "formula": "SiGe", "space_group": "F-43m", "defect": "As on a site of Si next to a vacancy of Ge", "symbol": "As_Si–v_Ge", "method": "The defects' values and the gaps are calculated by DFT, and not measured. The main ones are the hybrid HSE06's, with r²SCAN's beside them where those were obtained. The program is the DFT code (and for some runs version 0.2.0), a plane-wave PAW code, at 420 eV, with one mean-value k-point in each supercell. In every functional the cell is held at r²SCAN's lattice, and the host's sites and the distances between them are r²SCAN's. At each charge r²SCAN relaxed many starts in the small cell (sites, bonds made or broken, spins and random moves), and the best of those in the main cell. HSE06 then relaxed the best few at the charges that might be stable, with further starts where a carrier might settle on one atom. In the main cell the lowest states' energies add r²SCAN's change from that k-point to a 2×2×2 mesh. Charged cells have Kumagai and Oba's correction (Phys. Rev. B 89, 195205), by our own code, with the static permittivity. Band edges are the perfect crystal's in the same functional, a hybrid's from a coarse mesh plus r²SCAN's change to a fine one, and they aren't shifted to the measured gap. As a check of the size, r²SCAN's lowest structures were relaxed again in the large cell. There is no spin–orbit coupling, dispersion term or vibrational energy. Each run's spin is collinear and fixed. Open shells with no net spin were tried only on dangling bonds in a covalent crystal, or where some moments had turned over by themselves. Holes on separate anions were mostly tried only with parallel spins, so their net spin is undecided.", "known_error": "Against 60 measured levels of pairs, most of them in Si and none a deep one in an oxide, this method's HSE06 missed by 0.09 eV on average and by at most 0.42, so close levels or spins may be in the wrong order, and 14 of the 60 came out metastable or at or beyond a band's edge. Against 18 measured binding energies HSE06 missed by 0.21 eV on average and by at most 0.74, nearly always binding too strongly. Other functionals' values weren't checked against measurements. Levels in wide-gap oxides and nitrides are probably less sure, since they move with the share of exact exchange. The large cell moved about 95% of r²SCAN's levels and bindings by 0.09 eV or less, though it tends to move a layered host's further. Searching 61 defects again, with three times the random moves, found a lower state in HSE06 for 5 of them, by 0.2 to 0.5 eV, and at 7 of 183 stable charges.", "definitions": "The two parts are nearest neighbours of their kinds of site, and an interstitial lies beside its partner or on an atom beside it. A binding energy is the separate parts' energy less the pair's, so it's positive where they attract. At a fixed charge the parts share it in the cheapest way that their counted states allow, which may leave a hole (h⁺) or an electron (e⁻) to the crystal. At a given Fermi level each has its own stable charge, and electrons come and go at that level. A neutral defect is the lowest of its neutral state and its charged ones with their carriers given to the crystal, at the band's edge or self-trapped. Each charge has the lowest sites, shape and spin that were found for it, so a level may join states on unlike sites. Levels are thermodynamic. Stable charges, structures and unlabelled values are HSE06's. A level at or just beyond an edge is of a localised state, and may lie inside the real gap, above all where HSE06's is too narrow. Another functional's values are for the same charges, from its own valence band, and may lie outside its own gap. They're left out where no such state was obtained in it, or its lowest isn't counted. A state isn't counted if a carrier has over 30% of its weight spread on the far half of the atoms, so shallow, hydrogen-like levels are missing, and such a donor or acceptor shows as charged across the gap. Nor is one in which the host breaks down at an extreme charge, by joining its anions with more holes than the parts bring or by further atoms leaving their sites, though most that have a milder charge's shape do count, as do most pairs with v_O at +2. Such states weren't searched in full. A state's energy is its cell's less the perfect cell's, with its electrons exchanged at the valence band's top and no reservoir for its atoms. Its nearest atoms are in Å from its middle. An atom's moment is the spin in its share of the cell, which can be a neighbour's dangling bond's. A small v is a vacancy.", "notes_with_values_in_HSE06_unless_they_name_another_method": ["Some of these results are doubtful; see the notes after them."], "band_gap_eV": {"HSE06": 1.1, "r2SCAN": 0.77}, "binding_energies": {"at_fixed_charge": [{"reaction": "As_Si(+1) + v_Ge(-1) → As_Si–v_Ge(0)", "binding_eV": {"HSE06": 1.29, "r2SCAN": 1.32, "r2SCAN_in_the_large_cell": 1.34}}, {"reaction": "As_Si(+1) + v_Ge(-2) → As_Si–v_Ge(-1)", "doubt": "Undecided, since in HSE06 it would move by -0.6 eV with the rearranged states that aren't counted.", "binding_eV": {"HSE06": 1.71, "r2SCAN": 1.68, "r2SCAN_in_the_large_cell": 1.69}}, {"reaction": "As_Si(+1) + v_Ge(-3) → As_Si–v_Ge(-2)", "doubt": "Undecided, since in HSE06 it would move by -0.5 eV with the rearranged states that aren't counted.", "binding_eV": {"HSE06": 1.75}}], "by_fermi_level_in_HSE06": [{"fermi_level": "the valence band's top", "reaction": "As_Si(+1) + v_Ge(0) + e⁻ → As_Si–v_Ge(0)", "binding_eV": {"HSE06": 0.77}}, {"fermi_level": "mid-gap", "reaction": "As_Si(+1) + v_Ge(-1) + e⁻ → As_Si–v_Ge(-1)", "doubt": "Undecided, since in HSE06 it would move by -0.3 eV with the rearranged states that aren't counted.", "binding_eV": {"HSE06": 1.45}}, {"fermi_level": "the conduction band's bottom", "reaction": "As_Si(+1) + v_Ge(-3) → As_Si–v_Ge(-2)", "doubt": "Undecided, since in HSE06 it would move by -0.5 eV with the rearranged states that aren't counted.", "binding_eV": {"HSE06": 1.75}}], "between_neutral_defects_in_HSE06": {"binding_eV": {"HSE06": 1.87}, "with_their_carriers_in_the_crystal": ["As_Si(+1)"]}}, "stable_charges_in_HSE06": [0, -1, -2], "charge_transition_levels": [{"transition": "(0/-1)", "above_valence_band_eV": {"HSE06": 0.39, "r2SCAN": 0.25, "r2SCAN_in_the_large_cell": 0.27}, "below_conduction_band_in_HSE06_eV": 0.7}, {"transition": "(-1/-2)", "above_valence_band_eV": {"HSE06": 1.0, "r2SCAN": 0.79, "r2SCAN_in_the_large_cell": 0.82}, "below_conduction_band_in_HSE06_eV": 0.1}], "levels_at_or_just_beyond_an_edge_in_HSE06": [{"transition": "(+1/0)", "above_valence_band_eV": {"HSE06": -0.01, "r2SCAN": -0.06, "r2SCAN_in_the_large_cell": 0.01}, "below_conduction_band_in_HSE06_eV": 1.11}, {"transition": "(-2/-3)", "above_valence_band_eV": {"HSE06": 1.17, "r2SCAN": 1.0, "r2SCAN_in_the_large_cell": 0.97}, "below_conduction_band_in_HSE06_eV": -0.07}], "parts_alone": {"As_Si": {"stable_charges_in_HSE06": [1], "charge_transition_levels": []}, "v_Ge": {"stable_charges_in_HSE06": [0, -1, -2, -3], "charge_transition_levels": [{"transition": "(0/-1)", "above_valence_band_eV": {"HSE06": 0.52, "r2SCAN": 0.34, "r2SCAN_in_the_large_cell": 0.33}, "below_conduction_band_in_HSE06_eV": 0.57}, {"transition": "(-1/-2)", "above_valence_band_eV": {"HSE06": 0.81, "r2SCAN": 0.61, "r2SCAN_in_the_large_cell": 0.63}, "below_conduction_band_in_HSE06_eV": 0.28}, {"transition": "(-2/-3)", "above_valence_band_eV": {"HSE06": 1.03}, "below_conduction_band_in_HSE06_eV": 0.06}], "levels_at_or_just_beyond_an_edge_in_HSE06": [{"transition": "(+1/0)", "above_valence_band_eV": {"HSE06": -0.07, "r2SCAN": -0.11, "r2SCAN_in_the_large_cell": -0.06}, "below_conduction_band_in_HSE06_eV": 1.17}]}}, "states": [{"method": "HSE06, with r²SCAN's change to the finer mesh in its energy", "charge": 1, "stable_for_fermi_levels_eV": null, "net_spin_μB": 0, "structure": "One As lies on a 4-fold site of Si, with 3 Ge at 2.48 Å. A 4-fold site of Ge is empty, 2.16 Å from the As.", "energy_eV": {"HSE06": 78.043}, "of_which_Kumagai_Oba_correction_eV": 0.019}, {"method": "HSE06, with r²SCAN's change to the finer mesh in its energy", "charge": 0, "stable_for_fermi_levels_eV": [0.0, 0.39], "net_spin_μB": 1, "structure": "One As lies on a 4-fold site of Si, with 3 Ge at 2.47 to 2.48 Å. A 4-fold site of Ge is empty, 2.18 Å from the As. Its largest moments, in μB, are 0.49 on Si.", "energy_eV": {"HSE06": 78.033}, "of_which_Kumagai_Oba_correction_eV": 0, "nearest_atoms": ["As -0.63 0.63 -0.63", "Si 2.00 0.36 1.67", "Si 2.00 -1.67 -0.36", "Si -0.70 -1.99 1.99", "Ge -2.17 2.15 0.57", "Ge -2.17 -0.57 -2.15", "Ge 0.58 2.15 -2.15"], "next_state_found": {"method": "HSE06, with r²SCAN's change to the finer mesh in its energy", "higher_by_eV": {"HSE06": 0.1}, "net_spin_μB": 1, "structure": "One As lies on a 4-fold site of Si, with 3 Ge at 2.48 Å. A 4-fold site of Ge is empty, 2.16 Å from the As. Its largest moments, in μB, are 0.29 on Si and 0.27 on Si."}}, {"method": "HSE06, with r²SCAN's change to the finer mesh in its energy", "charge": -1, "stable_for_fermi_levels_eV": [0.39, 1.0], "net_spin_μB": 0, "structure": "One As lies on a 4-fold site of Si, with 3 Ge at 2.46 to 2.47 Å. A 4-fold site of Ge is empty, 2.22 Å from the As.", "energy_eV": {"HSE06": 78.427}, "of_which_Kumagai_Oba_correction_eV": 0.132, "nearest_atoms": ["As -0.64 -0.63 0.65", "Si 1.62 1.59 -0.03", "Si -0.45 2.04 -1.74", "Si 2.07 -0.44 -1.72", "Ge -2.17 0.59 2.14", "Ge 0.60 -2.16 2.14", "Ge -2.15 -2.15 -0.58"], "next_state_found": {"method": "HSE06, with r²SCAN's change to the finer mesh in its energy", "higher_by_eV": {"HSE06": 0.11}, "net_spin_μB": 0, "structure": "One As lies on a 4-fold site of Si, with 3 Ge at 2.47 to 2.48 Å. A 4-fold site of Ge is empty, 2.17 Å from the As."}}, {"method": "HSE06, with r²SCAN's change to the finer mesh in its energy", "charge": -2, "stable_for_fermi_levels_eV": [1.0, 1.1], "net_spin_μB": 1, "structure": "One As lies on a 4-fold site of Si, with 3 Ge at 2.47 to 2.48 Å and 1 Si at 3.19 Å. A 4-fold site of Ge is empty, 2.17 Å from the As. Its largest moments, in μB, are 0.16 on Si, 0.10 on Si and 0.10 on Si.", "energy_eV": {"HSE06": 79.425}, "of_which_Kumagai_Oba_correction_eV": 0.422, "nearest_atoms": ["As 0.62 0.63 0.62", "Si -1.60 0.10 -1.60", "Si -1.97 -1.73 0.46", "Si 0.46 -1.73 -1.97", "Ge 2.15 2.14 -0.59", "Ge -0.59 2.14 2.15", "Ge 2.15 -0.58 2.15"]}, {"method": "HSE06, with r²SCAN's change to the finer mesh in its energy", "charge": -3, "stable_for_fermi_levels_eV": null, "net_spin_μB": 0, "structure": "One As lies 0.32 Å from a 4-fold site of Si, with 3 Ge at 2.48 to 2.49 Å and 1 Si at 3.19 Å. A 4-fold site of Ge is empty, 2.08 Å from the As.", "energy_eV": {"HSE06": 80.595}, "of_which_Kumagai_Oba_correction_eV": 0.888}], "search": {"charges_tried": [-5, -4, -3, -2, -1, 0, 1, 2, 3], "r2SCAN_relaxations_in_the_small_cell": 436, "r2SCAN_relaxations_in_the_main_cell": 93, "HSE06_relaxations": 16}, "host_crystal": {"lattice": "relaxed in r²SCAN", "primitive_cell_Å": ["2.7725 -2.7725 0.0000", "-2.7725 0.0000 -2.7724", "2.7725 2.7725 0.0000"], "atoms_Å": ["Ge 2.7725 2.7725 0.0000", "Si 1.3863 -1.3863 -1.3862"], "static_permittivity_in_r2SCAN_xx_yy_zz": [13.0, 13.0, 13.0], "supercells": {"small": {"atoms": 64, "nearest_image_Å": 11.1}, "main": {"atoms": 216, "nearest_image_Å": 16.6, "matrix": [[3, 6, 3], [3, 0, 3], [3, 0, -3]], "k_point": [0.23, -0.23, -0.25]}, "large": {"atoms": 512, "nearest_image_Å": 22.2}}}, "notes_on_the_results": {"notes_with_values_in_HSE06_unless_they_name_another_method": ["As_Si–v_Ge(+1) is metastable: in r²SCAN the same atoms are 0.67 eV lower as another defect, which isn't counted and wasn't itself searched. There: One As lies on a 4-fold site of Ge, with 3 Si at 2.41 Å. A 4-fold site of Si is empty, 2.23 Å from the As.", "As_Si–v_Ge(0) is metastable: in r²SCAN the same atoms are 0.63 eV lower as another defect, which isn't counted and wasn't itself searched. There: One As lies on a 4-fold site of Ge, with 3 Si at 2.41 Å. A 4-fold site of Si is empty, 2.23 Å from the As. Its largest moments, in μB, are 0.41 on Ge.", "As_Si–v_Ge(-1) is metastable: in r²SCAN the same atoms are 0.54 eV lower as another defect, which isn't counted and wasn't itself searched. There: One As lies on a 4-fold site of Ge, with 3 Si at 2.40 to 2.41 Å. A 4-fold site of Si is empty, 2.25 Å from the As.", "As_Si–v_Ge(-2) is metastable: in r²SCAN the same atoms are 0.74 eV lower as another defect, which isn't counted and wasn't itself searched. There: One As lies on a 4-fold site of Ge, with 3 Si at 2.41 Å. A 4-fold site of Si is empty, 2.23 Å from the As. Its largest moments, in μB, are 0.21 on Ge and 0.20 on Ge.", "As_Si–v_Ge(-3) is metastable: in r²SCAN the same atoms are 0.80 eV lower as another defect, which isn't counted and wasn't itself searched. There: One As lies on a 4-fold site of Ge, with 3 Si at 2.41 Å. A 4-fold site of Si is empty, 2.21 Å from the As.", "v_Ge(+1) is metastable: in r²SCAN the same atoms are 0.64 eV lower as another defect, which isn't counted and wasn't itself searched. There: One Si lies on a 4-fold site of Ge, with 3 Si at 2.35 Å. A 4-fold site of Si is empty, 2.45 Å from the Si. Its largest moments, in μB, are 0.56 on Si.", "v_Ge(0) is metastable: in r²SCAN the same atoms are 0.52 eV lower as another defect, which isn't counted and wasn't itself searched. There: One Si lies on a 4-fold site of Ge, with 3 Si at 2.36 to 2.41 Å. A 4-fold site of Si is empty, 2.23 Å from the Si.", "v_Ge(-1) is metastable: in r²SCAN the same atoms are 0.57 eV lower as another defect, which isn't counted and wasn't itself searched. There: One Si lies on a 4-fold site of Ge, with 3 Si at 2.35 to 2.37 Å. A 4-fold site of Si is empty, 2.33 Å from the Si. Its largest moments, in μB, are 0.43 on Si, 0.31 on Ge and -0.29 on Ge.", "v_Ge(-1) has another spin within 0.1 eV, so its spin is undecided.", "v_Ge(-2) is metastable: in r²SCAN the same atoms are 0.67 eV lower as another defect, which isn't counted and wasn't itself searched. There: One Si lies on a 4-fold site of Ge, with 3 Si at 2.36 Å. A 4-fold site of Si is empty, 2.29 Å from the Si. Its largest moments, in μB, are 0.44 on Si, 0.25 on Ge and 0.25 on Ge.", "v_Ge(-2) is metastable: in HSE06 the same atoms are 0.58 eV lower as another defect, which isn't counted and wasn't itself searched. There: One Si lies 0.77 Å from a 4-fold site of Ge, with 3 Si at 2.47 to 2.51 Å and 3 Ge at 2.91 to 3.02 Å. A 4-fold site of Si is empty, 1.63 Å from the Si.", "v_Ge(-3) is metastable: in r²SCAN the same atoms are 1.57 eV lower as another defect, which isn't counted and wasn't itself searched. There: One Si lies on a 4-fold site of Ge, with 3 Si at 2.36 to 2.37 Å. A 4-fold site of Si is empty, 2.21 Å from the Si. Its largest moments, in μB, are 0.39 on Si."]}, "run_times": ["search of many r²SCAN relaxations, four at a time, in the small cell, 15 runs (63 to 64 atoms): 130 to 2,812 s each on 16 vCPUs (AMD EPYC, Intel Xeon).", "r²SCAN relaxation, in the main cell, 95 runs: 5 to 139 s each on one H100.", "HSE06 band edges, in the primitive cell (2 atoms): 12 s on 32 vCPUs (AMD EPYC).", "r²SCAN band edges, in the primitive cell, 2 runs (2 atoms): 7 to 19 s each on 32 vCPUs (AMD EPYC).", "HSE06 relaxation, in the main cell, 17 runs: 10 to 91 s each on one H100.", "r²SCAN single point, in the main cell on 2×2×2 k-points, 20 runs: 7 to 14 s each on one H100.", "r²SCAN single point, in the main cell, 9 runs: 4 to 7 s each on one H100.", "r²SCAN relaxation, in the large cell, 6 runs: 13 to 36 s each on one H100."]}